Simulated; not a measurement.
{"formula": "RbH2I3O9", "space_group": "P1", "property": "point defect", "of": {"defect": "Rb vacancy", "site": ["Rb", "1a", 0, 0, 0]}, "method": {"name": "HSE06 supercell at one k-point, with the atoms held where r²SCAN left them after a search in PBEsol, and corrected for its size", "program": "VASP 6.6.1, with our DFT code for the band gap and the permittivities, and pydefect 0.10.1 for the correction", "known_error": "This sort of defect wasn't checked systematically, but donors' levels deeper than 0.1 eV were 0.3 eV from measured ones on average, and anion vacancies' 0.5 eV; it binds localised holes less deeply than our study in r²SCAN, by up to 2 eV in the widest gaps."}, "notes": ["The remaining notes are on the crystal's structure and ground state.", "The gap in r²SCAN is typically 20 to 30% too narrow, by our tests."], "caution": "Some of these results are doubtful; see the notes after them.", "structure": {"cell": {"a": 7.482, "b": 7.591, "c": 8.245, "alpha": 77.96, "beta": 85.04, "gamma": 82.76}, "sites": [["Rb", "1a", 0, 0, 0], ["Rb", "1a", 0.2767, 0.63, 0.3044], ["H", "1a", 0.1271, 0.8703, 0.6398], ["H", "1a", 0.1652, 0.3113, 0.6815], ["H", "1a", 0.5654, 0.2275, 0.4782], ["H", "1a", 0.7156, 0.4057, 0.8189], ["I", "1a", 0.2992, 0.5148, 0.8151], ["I", "1a", 0.4918, 0.1343, 0.2321], ["I", "1a", 0.5409, 0.9434, 0.8007], ["I", "1a", 0.7482, 0.6876, 0.4878], ["I", "1a", 0.7844, 0.5016, 0.0652], ["I", "1a", 0.9771, 0.1483, 0.4664], ["O", "1a", 0.0022, 0.5773, 0.0563], ["O", "1a", 0.0472, 0.355, 0.5002], ["O", "1a", 0.1034, 0.0015, 0.6488], ["O", "1a", 0.1792, 0.6534, 0.6457], ["O", "1a", 0.2297, 0.287, 0.7861], ["O", "1a", 0.2734, 0.0584, 0.2426], ["O", "1a", 0.3763, 0.7886, 0.9009], ["O", "1a", 0.4482, 0.2426, 0.4249], ["O", "1a", 0.4534, 0.3532, 0.0944], ["O", "1a", 0.5212, 0.4798, 0.7162], ["O", "1a", 0.5509, 0.851, 0.4999], ["O", "1a", 0.5955, 0.0179, 0.985], ["O", "1a", 0.6788, 0.6124, 0.308], ["O", "1a", 0.7409, 0.7832, 0.7954], ["O", "1a", 0.7581, 0.1626, 0.5759], ["O", "1a", 0.8251, 0.2812, 0.2043], ["O", "1a", 0.8308, 0.3875, 0.8754], ["O", "1a", 0.9103, 0.8381, 0.3819]], "relaxed_in": "r²SCAN", "starting_structure": "a measured one from the Crystallography Open Database"}, "values": {"host_band_gap_eV": 4.84, "stable_charges": [0, -1], "further_charges_may_be_stable": true, "transition_levels": [{"charges": "0/-1", "above_valence_band_eV": null, "below_conduction_band_eV": null}]}, "ground_state": {"method": "r²SCAN", "program": "our DFT code", "energy_above_hull_meV_per_atom": 0, "magnetic_order": "none"}, "notes_on_the_results": {"notes": ["Charges from +1 to −1 were calculated, in a supercell of 60 atoms whose images lie 10.0 Å apart. There, at one mean-value k-point, away from Γ, VASP relaxed six defect structures with PBEsol, and then, with r²SCAN, the best at each charge that the defect held. A relaxation stops, often at its first step in the second functional, once it is predicted to gain under 4 meV more in the first or 8 meV in the second, and that gain is counted. One that runs out of steps may have up to 50 meV left. The size correction (after Kumagai and Oba) uses a static permittivity of 6.9 to 14.0 by axis. Of two sites it is on the one that is lowest at a charge of −1, by 0.07 eV in PBEsol. Its other charges were started only there, and on another site its levels may differ.", "VASP then ran HSE06 on two of the defect's structures and on the perfect cell, with the atoms held. Those are the states that were stable in r²SCAN or might become so, and the hybrid hasn't tested any other charge. The valence-band top is the perfect cell's highest level, moved by r²SCAN's step from its k-point to the true top, and the gap of 4.8 eV is HSE06's by our DFT code. These values leave out spin–orbit coupling, which narrows the ground state's gap by 0.10 eV.", "As the Fermi level rises through the gap, the defect's charge goes from 0 to −1. (0/−1) isn't settled: at a charge of 0, the study in r²SCAN, with self-interaction taken out, traps its hole, and the hybrid binds it less than that study does, and by under 0.6 eV if at all, on a structure from that study. It isn't known whether the defect can turn positive.", "Counting from the valence-band top, the study from r²SCAN's energies, in the same gap, has (0/−1) at 1.05 eV. That study's energy at a charge of 0 isn't plain r²SCAN's, whose self-interaction tends to spread a carrier. The trapped hole's energy is taken from its orbital, as calculated in the same structure without that carrier.", "At a charge of −1, its 10 nearest O (at first 2.93 to 3.44 Å away) move about 0.1 Å outwards, and its 2 nearest H (at first 3.35 to 3.40 Å away) move by under 0.05 Å on average.", "With self-interaction taken out, the study in r²SCAN traps a hole 1.05 eV from the valence-band top, at a charge of 0. Methods can differ by half an eV or more on such a carrier, even on one structure.", "These further numbers aren't settled. A state at a charge of 0 isn't counted, since a carrier is bound less than in r²SCAN with its self-interaction taken out. If it is counted, then by HSE06's own states, at 0 and −1, (0/−1) lies 0.34 eV above the valence-band top.", "No starting structure put a second hole into the first one's distortion, so a state with two may lie lower than any here, which would deepen its level or add one.", "HSE06 often makes so wide a gap too narrow, by a few tenths of an eV or, in the widest, by over 2 eV, so levels may lie further from one edge or both than is given, and one just inside the true gap may be missed."]}, "run_times": {"this_property": ["Our DFT code, r²SCAN single point (30 atoms, 3×3×3 k-mesh): 15 s on 16 vCPUs (AMD EPYC).", "Our DFT code, HSE06 single point with band energies (30 atoms, 18 k-points, bands at 4 k-points): 5.5 min on 16 vCPUs (AMD EPYC).", "Our DFT code, r²SCAN single point with band energies (30 atoms, 48 k-points, bands at 4 k-points): 19 s on 16 vCPUs (AMD EPYC).", "Our DFT code, r²SCAN DFPT Γ-point phonons, permittivity and Born charges with their ground state (30 atoms, 3×3×3 k-mesh, further k-points of its own for the field's response): 2.9 min on 16 vCPUs (AMD EPYC).", "pydefect, finite-size charge corrections, 15 runs: 2 to 4 s each on 4 vCPUs, summing to 42 s.", "Its runs, timed or not, include those on the perfect crystal, and the semilocal search for the defect's structures."]}}